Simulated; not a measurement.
{"formula": "BiWO2", "space_group": "R-3m", "property": "pair of antisites", "of": {"defect": "Bi and W on each other's sites", "charge": 0}, "method": {"name": "r²SCAN+U (U = 3 eV on W) supercell, relaxed in a fixed cell", "program": "dft", "known_error": "It wasn't checked against measurement; in our tests larger cells changed it by up to 0.52 eV, and may change it by more where the two atoms aren't neighbours or leave their sites."}, "notes": ["Two nearby atoms of unlike elements, from among Bi and W, were exchanged in an antiferromagnetic supercell of 64 atoms that repeats every 9.7 Å, and all atoms were relaxed in the fixed cell.", "The values leave out spin–orbit coupling.", "The remaining notes are on the crystal's structure and ground state.", "The magnetic orders were compared without spin–orbit coupling, which is strong on W, and can change which is lowest.", "r²SCAN+U can choose the wrong magnetic order, or give one to a crystal that really has none."], "caution": "Some of these results are doubtful; see the notes after them.", "values": {"energy_to_exchange_two_nearby_atoms_eV": 1.99}, "structure": {"cell": {"a": 3.384, "c": 19.896}, "sites": [["Bi", "3a", 0, 0, 0], ["W", "3b", 0, 0, 0.5], ["O", "6c", 0, 0, 0.1203]], "relaxed_in": "r²SCAN+U (U = 3 eV on W)", "starting_structure": "a calculated one from the Alexandria database"}, "ground_state": {"method": "r²SCAN+U", "program": "dft", "energy_above_hull_meV_per_atom": 305, "magnetic_order": "antiferromagnetic", "kind_of_order_is_decided_in_this_method": false}, "notes_on_the_results": {"notes": ["The cheapest pair is Bi–W (3.85 Å), whose exchange takes 1.99 eV.", "The mean distance to the atoms that were nearest to each site goes from 2.39 to 2.19 Å with W on Bi's site (2 O) and from 2.16 to 2.35 Å with Bi on W's site (6 O, which end at 2.29 to 2.45 Å).", "The exchanged atoms' moments: W +1.7 μB, against −1.5 on its own site. Each is counted in a sphere whose size follows the atom's shortest bond, so part of a change can come from that. It has a net moment of 6.56 μB.", "With a U, electrons can settle in several states. Those beside the swap weren't fully searched, and no start moved an electron between atoms, so a lower state may have been missed.", "The swap is set against the supercell relaxed without it, which lies 0.04 eV above the undistorted crystal. A learned potential (PET-OMat) gave DFT its first guesses. It also pushed the atoms around this pair to look for other minima, and the lowest that it reached in that way led DFT to a higher form. Also relaxed: Bi–W (3.84 Å), 0.01 eV higher; Bi–W (3.87 Å), 0.03 eV higher; Bi–W (3.85 Å) from a pushed guess, 0.14 eV higher.", "The remaining notes are on the crystal's structure and ground state.", "The magnetic order is undecided, since the lowest states are too close to rank with confidence.", "In its magnetic order, a distortion strains the crystal by up to 0.5% and shifts atoms by up to 0.02 Å, which is averaged out in the structure that is given.", "A U works against bonds between atoms of Mo or W, and favours moments in their place. In this crystal, atoms of Mo or W have moments, and their polyhedra share edges or faces. Not all such neighbours really bond. But if these do, their moments, their couplings and the gap may be false, and a form with shorter bonds may be more stable. An oxide may also seem much more stable than it is: of 36 with such moments, the U lowered the energy above the hull in 28, and by over 100 meV per atom in 11.", "The crystal comes out as a metal with its U, which suits insulators: a U favours moments, and an order of charges or orbitals that would open a gap can be missed.", "Spin–orbit coupling takes the ground state's density of states at the Fermi level from 0.13 to 0.17 per eV per atom."]}, "run_times": {"this_property": ["The learned potential PET-OMat, relaxations of a supercell with an antisite pair (64 atoms, 3 defect positions): 59 s on 16 vCPUs (AMD EPYC).", "r²SCAN+U relaxation in a fixed cell, 8 runs (64 atoms, 18 k-points, spin-polarised): from 1.7 min to 3.5 min (both of those: 5 steps) on 16 vCPUs, summing to 21 min.", "r²SCAN+U single point, 11 runs (spin-polarised): from 11 s (16 atoms, 72 k-points) to 18 min (64 atoms, 147 k-points) on 16 vCPUs, summing to 80 min.", "Together these used 27 vCPU-hours.", "Its runs, timed or not, include those on the perfect crystal."]}}